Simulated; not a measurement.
{"step": "SiClN(C(CH3)(NCH3))(CH3)* → Me-amd* + SiCl*", "abbreviations": {"Me-amd": "N,N'-dimethylacetamidinate, C4H9N2"}, "face": "NiSi(111)", "about": "Part of a network of reactions for the thermal atomic layer deposition of NiSi on itself. The slab was cut from the crystal at rev-vdW-DF2's lattice (a = 5.156, b = 3.364, c = 5.600 Å), and is 8.2 Å thick, with its lowest 57% of atoms held and Ni and Si outermost. In rev-vdW-DF2 it had the lowest surface energy, by only 1 to 3%, of 39 endings of 9 low-index faces that aren't polar, each in its smallest cell, at chemical potentials midway between those of the film's equilibria with its two neighbouring solids. In rev-vdW-DF2's tests of this slab with Cl, CO and an adatom, a finer k-mesh than the energies' moved an energy of adsorption by up to 0.01 eV (0.8%), a wider cell (where the site was the same) by 0.009 eV (0.7%), and more held layers by 0.03 eV (2.3%), where the percentages are of those energies' mean size.", "method": "Plane-wave PAW DFT in our DFT code. rev-vdW-DF2 made the structures and vibrations, from starts that learned potentials proposed, and r²SCAN+rVV10, optB88-vdW and RPBE are single points on those structures. optB88-vdW is close kin to rev-vdW-DF2, so their agreement shows little, and RPBE has no dispersion, so it binds large fragments too weakly. A star marks what is adsorbed. Each fragment is alone in its cell on a clean face, where a film that grows is crowded and rough. Energies are electronic, with no zero-point energy unless they say so. The slab is Ni42Si48, with its lowest 51 atoms held, in a cell of 1.16 nm² by 25 Å, with a dipole correction. Its k-mesh is 2×2 shifted for structures and 3×3 shifted for energies, which are extrapolated from a Gaussian smearing of 0.2 eV. Each energy had a search for lower electronic states. rev-vdW-DF2's also tested for a magnet, and the other methods have spin only where it found one. Wavenumbers are with the slab held still, so by the reduced mass the stretch of a bond to one of its atoms is too low, by up to about half where that atom is much the lighter. Reactants and products are each at their lowest found, and apart, from runs that aren't among those timed here. Atoms count as bonded within 1.22 times the sum of their covalent radii plus 0.1 Å, and hollows of different stacking aren't told apart.", "search": "The learned potential PET-MAD began 18 scans and 40 guesses with the bonds half made, and refined the lowest, which it also tried at 24 other places. Another learned potential climbed from 32 copies of the lowest tops. DFT tried 3 of the lowest paths, and a lower one may exist. Moves between sites and conformers are taken to be faster than the step. One calculator jumped between all these structures, which is the likely cause of any warning on its trajectory's energy.", "known_errors": ["Against 15 barriers of small molecules on Ru, Rh, Ir and NiAl, derived from measurements (three are those of functionals that match molecular beams, one of them RPBE), the mean absolute error was 0.41 eV (46% of the mean size) in rev-vdW-DF2, 0.50 (55%) in r²SCAN+rVV10, 0.35 (39%) in optB88-vdW and 0.16 (18%) in RPBE. On average rev-vdW-DF2 put the 7 from the gas 0.56 eV (77%) too low, the 5 splittings on the surface 0.29 eV (31%) too low and the 3 recombinations 0.28 eV (22%) too high. In rev-vdW-DF2, 29 differences between them of over 0.2 eV (0.87 on average) were 58% off, and 86% had the right sign. So rev-vdW-DF2 missed our pass mark (0.2 eV and 25%, with differences under 50% off and 85% right in sign). RPBE met it. Trends between faces are barely tested. No measured case had a halogen, a precursor or a large ligand, or was on Mo or a silicide.", "A random 162 steps were searched again on PET-MAD alone, about three times as hard and from another seed. In rev-vdW-DF2 its top was over 0.1 eV lower (about 14% of a typical barrier) in 24, and that much higher in 11. Only 10 of the lower ones were converged saddles that lead to the products, and those were at most 0.5 eV lower.", "As a test of the program alone, VASP made r²SCAN+rVV10 single points on the same structures for 1099 steps of smaller fragments without spin. Its barriers differed from our DFT code's by a mean 0.004 eV (0.6% of their mean size), and by at most 0.03."], "outcome": "On the lowest proposed path DFT found no saddle, and its start relaxed straight to the products. The top is no stationary point: DFT relaxed it with its reacting coordinates held where PET-MAD's path was highest, and with springs on any other bond within the adsorbate that was about to part.", "top_above_the_reactants_eV": {"rev-vdW-DF2": 0.05, "r²SCAN+rVV10": 0.0, "optB88-vdW": 0.1, "RPBE": -0.2, "range": "0.30 eV, of values near zero (0.10 eV without RPBE)"}, "reaction_energy_eV": {"rev-vdW-DF2": -0.79, "r²SCAN+rVV10": -1.0, "optB88-vdW": -0.71, "RPBE": -1.16, "range": "0.45 eV, 49% of their mean size (0.29 eV without RPBE)", "signs": "agree"}, "rates": {"about": "By transition-state theory, at kT/h over the highest in free energy of the top and the two sides, with no tunnelling, diffusion or count of equivalent paths. Where two fragments meet, a constant is per site, and is to be multiplied by both coverages. The adsorbate's atoms vibrate harmonically on a rigid slab, with imaginary modes and those under 50 cm⁻¹ raised to that, which understates the entropy of what is loosely bound.", "°C": [200, 300, 400], "forward": {"rev-vdW-DF2_zero_point_change_to_the_top_eV": 0.01, "rev-vdW-DF2_prefactor_over_the_top_at_300_°C_per_s": "7.1e+13", "log10_rate_constant_per_s": {"rev-vdW-DF2": [13.0, 13.1, 13.1], "r²SCAN+rVV10": [13.0, 13.1, 13.1], "optB88-vdW": [12.6, 12.9, 13.1], "RPBE": [13.0, 13.1, 13.1], "range": [0.4, 0.2, 0.0], "range_without_RPBE": [0.4, 0.2, 0.0]}}, "backward": {"rev-vdW-DF2_zero_point_change_to_the_top_eV": -0.03, "rev-vdW-DF2_prefactor_over_the_top_at_300_°C_per_s": "5.8e+12", "log10_rate_constant_per_s": {"rev-vdW-DF2": [4.0, 5.4, 6.5], "r²SCAN+rVV10": [1.7, 3.5, 4.8], "optB88-vdW": [4.4, 5.9, 6.9], "RPBE": [0.0, 2.1, 3.6], "range": [4.4, 3.8, 3.3], "range_without_RPBE": [2.7, 2.4, 2.1]}}}, "in_rev-vdW-DF2": {"apart": {"SiClN(C(CH3)(NCH3))(CH3)*": "N to 1 Si (×2); C to 1 Si; Si to 3 Si", "Me-amd*": "N to 1 Si (×2)", "SiCl*": "Si to 2 Ni and 3 Si"}, "along_the_path": {"top": {"eV_against_the_top_on_the_structures_mesh": 0.0, "parting_N11–Si16_Å": 2.16, "bonded": "N to 1 Si; N to 1 Ni; Si to 1 Ni and 3 Si"}, "after": {"eV_against_the_top_on_the_structures_mesh": -0.83, "parting_N11–Si16_Å": 3.31, "bonded": "N to 1 Si; N to 1 Ni; Si to 2 Ni and 3 Si"}}, "at_the_top": {"bonds_to_the_slab_Å": {"N5–Si(s)": [1.85], "N11–Ni(s)": [2.09], "Si16–Si(s)": [2.36, 2.44, 2.76], "Si16–Ni(s)": [2.55]}, "own_bonds_Å": {"C1–N5": 1.47, "N5–C6": 1.33, "C6–C7": 1.5, "C6–N11": 1.36, "N11–C12": 1.48, "N11–Si16": 2.16, "Si16–Cl17": 2.17}, "bader_charge_e": -0.57, "bader_charges_e": {"C1": 0.31, "N5": -1.39, "C6": 0.99, "C7": 0.02, "N11": -1.18, "C12": 0.29, "Si16": 0.84, "Cl17": -0.73}, "work_function_eV": {"clean": 4.92, "with_it": 3.78}, "d_band_centre_of_the_bonded_atoms_when_clean_eV": -2.02, "largest_move_of_a_slab_atom_Å": 0.21, "wavenumbers_cm-1": "125i 49 59 85 110 125 127 140 155 184 205 230 257 266 321 348 368 423 428 529 578 617 815 948 1001 1015 1086 1088 1108 1121 1141 1324 1350 1379 1401 1406 1423 1433 1437 1443 1457 1493 2924 2933 2951 2992 3003 3007 3021 3026 3083", "structure_Å": "C1 0.00 0.00 2.47; H2 -0.53 0.61 1.74; H3 -0.71 -0.27 3.27; H4 0.82 0.60 2.90; N5 0.50 -1.20 1.79; C6 0.94 -2.23 2.51; C7 0.92 -2.14 4.00; H8 -0.09 -2.33 4.39; H9 1.60 -2.87 4.45; H10 1.23 -1.14 4.33; N11 1.38 -3.36 1.88; C12 1.24 -4.59 2.68; H13 0.21 -4.67 3.07; H14 1.41 -5.45 2.02; H15 1.96 -4.65 3.51; Si16 3.36 -3.41 1.01; Cl17 4.23 -2.68 2.86; Si(s) 0.63 -1.17 -0.06; Ni(s) 1.12 -3.42 -0.19; Si(s) 3.07 -1.66 -0.56; Si(s) 2.70 -5.38 -0.26; Si(s) 5.76 -4.37 0.06"}}, "notes": ["Another path has a saddle in rev-vdW-DF2, at +0.50 eV from this top.", "In RPBE the top lies below the reactants or the products, so the barrier is only the rise to the higher of those."], "run_times": ["a search for a fragment's poses with the learned potential PET-MAD (107 atoms): 878 s on 16 vCPUs (AMD EPYC).", "a search for a step's saddles with the learned potential PET-MAD (107 atoms): 969 s on 16 vCPUs (Intel Xeon).", "rev-vdW-DF2 search for a saddle and its ends in our DFT code, with the learned potential PET-MAD choosing the steps, 2 runs (107 atoms): 552 to 2,672 s each on 16 vCPUs (AMD EPYC, Intel Xeon).", "rev-vdW-DF2 relaxation of a slab in our DFT code (90 atoms): 40 s on 16 vCPUs (AMD EPYC).", "rev-vdW-DF2 single point on a slab in our DFT code, with a search for lower electronic states, 3 runs (90 to 107 atoms): 27 to 360 s each on 16 vCPUs (AMD EPYC).", "r²SCAN+rVV10 single point on a slab in our DFT code, with a search for lower electronic states, 2 runs (90 to 107 atoms): 126 to 659 s each on 16 vCPUs (AMD EPYC, Intel Xeon).", "optB88-vdW single point on a slab in our DFT code, with a search for lower electronic states, 2 runs (90 to 107 atoms): 44 to 114 s each on 16 vCPUs (AMD EPYC, Intel Xeon).", "RPBE single point on a slab in our DFT code, with a search for lower electronic states, 2 runs (90 to 107 atoms): 29 to 88 s each on 16 vCPUs (AMD EPYC, Intel Xeon).", "searches for saddles and their ends with a learned potential, and not DFT (107 atoms): 43 s on one shared H100.", "rev-vdW-DF2 force constants of an adsorbate by finite differences in our DFT code, 3 runs (107 atoms): 561 to 1,101 s each on 16 vCPUs (AMD EPYC, Intel Xeon)."]}